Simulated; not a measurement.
{"formula": "SrIr2P2", "space_group": "P3_221", "property": "surface energy and band edges", "of": {"face": "(1 0 -1 0)", "terminations": ["P, with Sr at 0.35 Å beneath it as cut", "P, with IrP at 0.52 Å beneath it as cut"]}, "method": {"name": "r²SCAN on a slab, with HSE06 for the band edges that are marked so", "program": "dft", "known_error": "In our tests on ten faces, ionisation energies were on average 0.4 eV off in HSE06 and 0.8 in r²SCAN, and up to 1.1 and 1.7 too low (MgO), and seven faces' affinities 0.3 and 0.4 eV off on average, and up to 0.9 and 1.2; the surface energy is untested."}, "notes": ["The band edges given are the crystal's own.", "The surface stress is rough: in our test on one face of a metal, it went from 0.8 to 1.9 N/m with the mesh and the thickness.", "The cut breaks 10.5 Sr–P (3.08 to 3.16 Å) and 8.4 Ir–P (2.27 to 2.41 Å) bonds per nm², for the two new faces together.", "The slab's two sides differ, so its energy and stress are their means, and any pair of numbers is in the order of the terminations.", "The slab is bare and stoichiometric. A learned potential (PET-OMat) chose its cut and starting positions, from which r²SCAN relaxed it, with its middle held. A reconstruction may have been missed.", "The remaining notes are on the crystal's structure and ground state.", "The ground state's two gaps alone don't show whether spin–orbit coupling has inverted the bands.", "With spin–orbit coupling a gap in r²SCAN is usually too narrow, unless the bands are inverted, so it needn't be nearer the real one than the gap without."], "caution": "Some of these results are doubtful; see the notes after them.", "structure": {"cell": {"a": 6.729, "c": 7.11}, "sites": [["Sr", "3a", 0.3997, 0, "2/3"], ["Ir", "3a", 0.8707, 0, "2/3"], ["Ir", "3b", 0.4902, 0, "1/6"], ["P", "6c", 0.1232, 0.7839, 0.0422]], "relaxed_in": "r²SCAN", "starting_structure": "a calculated one from the Materials Project", "slab": {"atoms": 45, "thickness_A": 17.5, "surface_cell": {"a": 6.73, "b": 7.11, "gamma": 90.0}}}, "values": {"mean_surface_energy_J_per_m2": 1.28, "ionisation_energy_eV": [3.33, 4.57], "electron_affinity_eV": [2.95, 4.19], "ionisation_energy_hse06_eV": [3.4, 4.7], "electron_affinity_hse06_eV": [2.78, 4.08], "work_function_eV": [3.26, 4.5], "mean_tensile_surface_stress_averaged_over_directions_N_per_m": 1.4, "outer_atoms_move_out_from_slab_middle_A": [{"P": -0.03}, {"P": 0.02}]}, "ground_state": {"method": "r²SCAN", "program": "dft", "energy_above_hull_meV_per_atom": 0, "magnetic_order": "none"}, "notes_on_the_results": {"notes": ["The slab has no gap, because its faces have states of their own or charge passes between them. Moments or a larger reconstruction could open a gap and lower the energy.", "The band edges in HSE06 rest on its gap for the crystal, of 0.62 eV. In our tests on eight semiconductors of Ru or Ir, HSE06's gaps were 0.3 eV wider than measured on average, and r²SCAN's were the nearer in six.", "HSE06 was run on a mesh that is coarse for a slab with no gap, so its band edges are less sure.", "The values leave out spin–orbit coupling, which takes the crystal's gap from 0.38 to 0.28 eV, and can move both band edges. If it inverts the bands, the real face may have states that cross the gap.", "The remaining notes are on the crystal's structure and ground state.", "In r²SCAN, a gap as narrow as this crystal's is often half the real one, or less."]}, "run_times": {"this_property": ["The learned potential PET-OMat, first guess at the structure, which DFT may not use (15 atoms): 7 s on 4 vCPUs (AMD EPYC).", "The learned potential PET-OMat, screening and relaxations of candidate slabs, 4 runs (at most 128 atoms): from 65 s (1 face) to 6.2 min (13 faces) on 16 vCPUs, summing to 9.8 min.", "r²SCAN single point, 33 runs: from 16 s (30 atoms, 9 k-points, cell with vacuum) to 16 min (150 atoms, 30 k-points, cell with vacuum) on 16 vCPUs (AMD EPYC), summing to 2.0 h.", "r²SCAN single point, 3 runs (15 atoms): from 23 s (5×5×5 k-mesh) to 56 s (120 k-points) on 4 vCPUs (AMD EPYC), summing to 2.2 min.", "r²SCAN relaxation in a fixed cell, 18 runs (cell with vacuum): from 50 s (30 atoms, 16 k-points, 6 steps) to 12 min (150 atoms, 12 k-points, 6 steps) on 16 vCPUs (AMD EPYC), summing to 66 min.", "HSE06 single point with band energies (15 atoms, 4×4×4 k-mesh, bands at 4 k-points): 69 s on 16 vCPUs (AMD EPYC).", "r²SCAN single point with band energies, 2 runs (15 atoms, bands at 1 k-point): 14 s (4×4×4 k-mesh) and 18 s (100 k-points) on 4 vCPUs (AMD EPYC).", "HSE06 single point, 4 runs (cell with vacuum): from 6.2 min (30 atoms, 9 k-points) to 73 min (60 atoms, 6 k-points) on 16 vCPUs (AMD EPYC), summing to 2.0 h.", "HSE06 single point, 2 runs (90 atoms, 6 k-points, cell with vacuum): 55 min to 3.3 h each on 32 vCPUs.", "Together these used 220 vCPU-hours.", "These runs were for 6 cuts of its faces together."]}}